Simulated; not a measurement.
{"formula": "Ca3Ag2Ge4", "space_group": "C2/m", "property": "relaxed structure and formation energy", "method": {"name": "r²SCAN", "program": "dft", "known_error": "On alloys and other crystals with few anions or none in our tests, it missed measured formation enthalpies by 0.05 eV per atom and volumes by 1.5% on average. Its competing phases and elements may have used any of our builds. Put on one zero, their energies agreed within 0.13 meV per atom in nine of ten, but about one magnetic run in fifty ended in another state."}, "notes": ["The hull is built from a list of measured and predicted phases of these elements, in the same method. Most of those were relaxed by a learned potential and then loosely by DFT, which in a few left the potential's cell as it was.", "In our tests the cohesive energies of 22 transition metals missed by 0.4 eV per atom on average, and a compound carries its elements' errors in proportion.", "The states at the Fermi level are averaged over about 0.1 eV.", "A label such as Ca1 counts that element's sites, in the structure's order.", "The formation energy is relative to fcc Ca, fcc Ag and diamond Ge.", "Our list of phases has no other structure of this formula, so none was compared."], "structure": {"cell": {"a": 11.267, "b": 4.333, "c": 8.633, "beta": 104.02}, "sites": [["Ca", "2a", 0, 0, 0], ["Ca", "4i", 0.3334, 0, 0.3314], ["Ag", "4i", 0.3901, 0, 0.7217], ["Ge", "4i", 0.0633, 0, 0.4063], ["Ge", "4i", 0.2969, 0, 0.9643]], "relaxed_in": "r²SCAN", "before_relaxation": {"source": "a calculated one from the Alexandria database", "space_group": "C2/m", "cell": {"a": 11.179, "b": 4.428, "c": 8.688, "beta": 105.76}, "sites": [["Ca", "2a", 0, 0, 0], ["Ca", "4i", 0.3316, 0, 0.3316], ["Ag", "4i", 0.3923, 0, 0.7234], ["Ge", "4i", 0.0667, 0, 0.4101], ["Ge", "4i", 0.3, 0, 0.9695]]}}, "values": {"formation_energy_eV_per_atom": -0.502, "energy_above_hull_meV_per_atom": 39, "cohesive_energy_eV_per_atom": 3.56, "band_gap_eV": 0.0, "states_at_fermi_level_per_eV_per_atom": 0.46, "unenhanced_sommerfeld_coefficient_mJ_per_K2_per_mol_of_atoms": 1.1, "density_g_per_cm3": 5.09, "volume_Å3_per_atom": 22.72, "magnetic_order": "none", "dimensions_of_bonding": 3, "is_polar": false, "nearest_neighbours_Å": {"Ge–Ge": 2.4, "Ag–Ge": 2.54, "Ca–Ge": 3.1}, "neighbours": {"Ca1": "8 Ge (4 at 3.11, 2 at 3.41 and 2 at 3.43 Å) and 4 Ag at 3.25 Å", "Ca2": "8 Ge at 3.10 to 3.40 Å and 4 Ag (1 at 3.26 and 3 at 3.27 Å)", "Ag": "3 Ge (2 at 2.54 and 1 at 2.56 Å) and 6 Ca (2 at 3.25, 1 at 3.26 and 3 at 3.27 Å)", "Ge1": "1 Ge at 2.40 Å, 2 Ag at 2.54 Å and 6 Ca at 3.15 to 3.41 Å", "Ge2": "2 Ge at 2.55 Å, 1 Ag at 2.56 Å and 6 Ca at 3.10 to 3.43 Å"}, "lowest_mixture_of_other_formulas": [{"formula": "CaAgGe", "space_group": "Pnma", "share_of_atoms": 0.667, "formation_energy_eV_per_atom": -0.531, "structure_is_from": "the Materials Project"}, {"formula": "CaGe2", "space_group": "R-3m", "share_of_atoms": 0.333, "formation_energy_eV_per_atom": -0.56, "structure_is_from": "the Materials Project"}], "energy_above_that_mixture_meV_per_atom": 39}, "notes_on_the_results": {"notes": ["DFT reaches this structure both by itself and after a learned potential has taken the relaxation's first steps. No distortion of lower symmetry was looked for, except any that an order of spins or orbitals brings, so the crystal may be unstable against one.", "No lower state came from starting with parallel or opposed spins."]}, "run_times": {"relaxation_and_ground_state": ["The learned potential PET-MAD, first guess at the structure, which DFT may not use (9 atoms): 14 s on 4 vCPUs (AMD EPYC).", "r²SCAN single point, 5 runs (9 atoms): from 13 s to 17 s (both of those: 192 k-points, light settings) on 4 vCPUs, summing to 77 s.", "r²SCAN single point, 8 runs: from 8 s to 26 s (both of those: 9 atoms, 192 k-points, spin-polarised, light settings) on 16 vCPUs, summing to 2.0 min.", "r²SCAN relaxation (9 atoms, 200 k-points, 8 steps): 14 s on 16 vCPUs (AMD EPYC).", "r²SCAN relaxation (9 atoms, 72 k-points, 5 steps): 13 s on 4 vCPUs (AMD EPYC).", "r²SCAN single point with band energies (9 atoms, 240 k-points, bands at 347 k-points): 21 s on 16 vCPUs (AMD EPYC).", "Together these used 48 vCPU-minutes."]}}